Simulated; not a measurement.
{"formula": "Th3N4", "space_group": "R-3m", "property": "relaxed structure and ground state", "method": {"name": "r²SCANh", "program": "dft", "in_general": "The crystal is relaxed with density functional theory in a plane-wave PAW code, using r²SCANh, a hybrid of r²SCAN with a tenth of exact exchange, with spin. DFT starts from a learned potential's guess (PET-MAD or PET-OMat) where that lies near the starting structure, and from the starting structure too where the guess goes far. A few collinear magnetic orders are tried wherever a moment survives, and the relaxation keeps the starting symmetry unless such an order lowers it. All this is at 0 K, for perfectly ordered crystals, without zero-point energy, spin–orbit coupling, a Hubbard U or long-range dispersion forces. Here r²SCAN relaxes each crystal first and searches its magnetic orders. r²SCANh then relaxes it again on a coarser k-mesh, and its energy is corrected to the usual mesh by the change that r²SCAN shows between the two. That leaves an error of about 2 meV per atom in an insulator, and up to 20 in a metal. Where both functionals give a crystal no moments and a gap of over 0.15 eV, and r²SCAN shows that the coarser mesh displaces its structure, that is corrected in the same way."}, "notes": ["Thorium has no stable isotope, so this crystal is radioactive."], "structure": {"cell": {"a": 3.867, "c": 27.466}, "sites": [["Th", "3a", 0, 0, 0], ["Th", "6c", 0, 0, 0.2218], ["N", "6c", 0, 0, 0.1325], ["N", "6c", 0, 0, 0.377]], "relaxed_in": "r²SCANh", "starting_structure": "a measured one from the Crystallography Open Database", "before_relaxation": {"space_group": "R-3m", "cell": {"a": 3.875, "c": 27.39}, "sites": [["Th", "3a", 0, 0, 0], ["Th", "6c", 0, 0, 0.2221], ["N", "6c", 0, 0, 0.132], ["N", "6c", 0, 0, 0.3766]]}}, "values": {"volume_Å3_per_atom": 16.94, "density_g_per_cm3": 10.53, "formation_energy_eV_per_atom": -1.869, "band_gap_eV": 2.41, "least_direct_gap_eV": 2.83, "magnetic_order": "none"}, "measured": ["Measured at an unlisted temperature: a = 3.875 Å and c = 27.390 Å (Bowman and Arnold, Acta Crystallographica B 27, 243, 1971; COD 2107066). The relaxed volume is 0.1% smaller. In the measured cell, the relaxed fractional coordinates put every atom within 0.02 Å of its measured place."], "notes_on_the_results": {"notes": ["Relaxed Th₃N₄: space group R-3m, 7 atoms in the primitive cell, 16.94 Å³ per atom, 10.53 g/cm³", "Neighbours: Th1 has 6 N at 2.53 Å and 12 Th (6 at 3.79 and 6 at 3.87 Å) [ThN₆ octahedron, angles 81 to 99°]. Th2 has 7 N (3 at 2.31, 1 at 2.45 and 3 at 2.91 Å) and 12 Th (3 at 3.76, 3 at 3.79 and 6 at 3.87 Å). N1 has 4 Th (3 at 2.31 and 1 at 2.45 Å). N2 has 6 Th (3 at 2.53 and 3 at 2.91 Å).", "Formation energy: −1.869 eV per atom, from fcc Th (space group Fm-3m) and N₂ molecules.", "Magnetism: no moments.", "r²SCAN had relaxed the crystal to 17.00 Å³ per atom.", "Band gap (r²SCANh): 2.41 eV, indirect, from a point near k = (0.31, 0.35, 0.81) to the zone-boundary point k = (0, 0.5, 1). The least direct gap is 2.83 eV, at a point near k = (0.29, 0.35, 1). On this structure r²SCAN's gap is 1.78 eV, and its least direct gap is 2.20 eV. Here k is in the reciprocal axes of the conventional cell."]}, "run_times": {"this_calculation": ["r²SCAN single point, 4 runs (7 atoms): from 7 s (100 k-points, spin-polarised) to 11 s (432 k-points) on 4 vCPUs, summing to 33 s.", "r²SCAN relaxation (7 atoms, 100 k-points, 7 steps): 10 s on 4 vCPUs (AMD EPYC).", "r²SCANh relaxation (7 atoms, 49 k-points, 5 steps): 22 s on 16 vCPUs (AMD EPYC).", "r²SCAN single point with band energies, 3 runs (7 atoms, 100 k-points): from 5 s (bands at 38 k-points) to 10 s (bands at 61 k-points) on 4 vCPUs (AMD EPYC), summing to 22 s.", "r²SCANh single point with band energies (7 atoms, 100 k-points, bands at 2 k-points): 8 s on 16 vCPUs (AMD EPYC).", "Together these used 12 vCPU-minutes."]}}